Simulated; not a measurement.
{"formula": "K3OI", "space_group": "Pm-3m", "property": "self-trapping of a carrier as a small polaron", "of": {"carrier": "electron"}, "method": {"name": "r²SCAN+rVV10 supercell at one k-point, searched from several distortions in PBEsol, with the carrier's self-interaction avoided by taking its energy from an orbital of the distorted, neutral cell and its forces from a run with a twentieth of it", "program": "VASP 6.6.1, with our DFT code for the permittivities", "known_error": "In 34 cases in oxides and halides, of which only three were free holes, it agreed with measurement on whether a carrier traps itself."}, "notes": ["A starting distortion around a single atom was calculated for K, and for no other element.", "The values leave out spin–orbit coupling.", "The remaining notes are on the crystal's structure and ground state.", "The gap in r²SCAN+rVV10 is typically 20 to 30% too narrow, by our tests."], "caution": "The crystal's structure or ground state is in some doubt; see the notes after the results.", "values": {"trapping_energy_eV": 0.0}, "structure": {"cell": {"a": 5.25}, "sites": [["K", "3c", 0, 0.5, 0.5], ["O", "1b", 0.5, 0.5, 0.5], ["I", "1a", 0, 0, 0]], "relaxed_in": "r²SCAN+rVV10", "starting_structure": "a measured one from the Crystallography Open Database"}, "ground_state": {"method": "r²SCAN+rVV10", "program": "our DFT code", "energy_above_hull_meV_per_atom": 0, "magnetic_order": "none"}, "notes_on_the_results": {"notes": ["The supercell has 50 atoms, and its images lie 11.7 Å apart. In that cell, at one mean-value k-point, away from Γ, VASP relaxed two starting distortions with PBEsol, in which none bound the electron, and then the likeliest of them with r²SCAN+rVV10. In r²SCAN+rVV10, at that k-point, the undistorted cell's lowest empty orbital is 74% on K, 20% on I and 6% on O, counting only what lies within spheres about the atoms, which would miss much of it if it is s-like.", "No self-trapped electron was found. From the likeliest starting structure it spread too far to count as localised in both functionals, even when the forces that it exerts on the atoms were artificially increased. So the trapping energy is given as 0. A large polaron, wider than the cell, isn't ruled out.", "The remaining notes are on the crystal's structure and ground state.", "Learned potentials relaxed some other structures of this formula and put them higher, and DFT didn't calculate them, so one may still be lower."]}, "run_times": {"this_property": ["Our DFT code, r²SCAN single point, 2 runs (5 atoms): 5 s (54 k-points) and 5 s (256 k-points) on 4 vCPUs (AMD EPYC).", "Our DFT code, r²SCAN single point with band energies, 2 runs (5 atoms, 54 k-points): 5 s (bands at 2 k-points) and 7 s (bands at 36 k-points) on 4 vCPUs (AMD EPYC).", "Our DFT code, r²SCAN DFPT Γ-point phonons, permittivity and Born charges with their ground state (5 atoms, 5×5×5 k-mesh, further k-points of its own for the field's response): 32 s on 4 vCPUs (AMD EPYC)."]}}